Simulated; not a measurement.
{"material": "amorphous Al₀.₅Ta₀.₅O₁.₄₅N₀.₃₆ on InP", "family": "amorphous insulators on silicon, germanium and other cubic channels", "design": {"channel": "InP", "host": "Al", "guest": "Ta", "share": 0.5, "nitrogen": 0.2}, "what": "one periodic stack of amorphous Al₀.₅Ta₀.₅O₁.₄₅N₀.₃₆ and InP(001), with two interfaces", "formula": "Al27In48Ta27N22O87P40", "method": "A stack is periodic, with two abrupt interfaces on InP(001), and has no native oxide, interlayer, hydrogen or fixed charge. Both of the channel's faces end in In. The insulator has just enough extra anions to take the electrons of the faces' cut bonds. The insulator was melted and quenched between the faces by the learned potential PET-MAD, with every mass set to 25 u, under restraints that keep the channel whole, its back bonds free of anions, the anions apart and the film unpolarised. Then r²SCAN relaxed it for up to about eight steps at one k-point, with the channel's inner planes held, and lined up the two sides by the potentials at their atoms. The insulator's edges are medians over 6 cells of the glass alone, which PET-MAD quenched and r²SCAN relaxed. They are from PBE0 with 1/ε∞ of exact exchange, in one snapshot of PET-MAD's zero-point and 300 K vibrations. The channel's edges are HSE06's at r²SCAN's lattice, with the valence edge raised as spin–orbit coupling raises r²SCAN's. The code is our DFT code, but for the channel's lattice and spin–orbit shift and the glass's ε∞, which are VASP's.", "check_against_measurements": {"summary": "This method failed its check, against internal photoemission from one group on 12 channels and photoemission from seven groups on silicon. Between channels, a change in the insulator's conduction edge over the channel's valence edge was 0.68 eV off (root mean square), where 0.5 was allowed and predicting no change gives 0.70. A change of insulator was 0.69 eV off for electrons, against 0.64, and 0.87 for holes, against 0.92. Without silica, both were about twice as far off as predicting no change. Against internal photoemission, the conduction edges of insulators other than silica lay 0.5 eV too low on silicon, on average, and 0.5 eV too high on germanium. Barriers for holes were 0.7 eV too high on average, and Al₂O₃'s and HfO₂'s on silicon 0.9 to 2.3 eV too high. Nine of the alloy channels weren't compared, SiGe among them. The channel's gap, which the barrier for electrons subtracts, is unchecked, as are the density, the permittivity and the bonds.", "properties": {}}, "caveats": ["The potential feels no long-range field, and it sets where the ions near the interface end up, and so the interface's dipole. Melting eight pairs again in r²SCAN moved their mean barriers by up to 0.7 eV, and the standard errors leave that out.", "A stack has a gap if r²SCAN gives it over 0.3 eV at its one k-point. The others are averaged in, and the mean is unsound if they are the majority.", "By our own rule, a cell is partly crystallised if its cations' strongest Bragg peak is over half a perfect crystal's. Glassy ones have 0.15 to 0.4 of it, and some lie between.", "The hybrid's gaps of these glasses can miss those of real films by about 2 eV either way. Silica's is 9.9 eV against a measured 8.9 (Afanas'ev and Stesmans, 2000)."], "against_photoemission": "This very pair wasn't compared. In the check's Al₂O₃ on InP, the insulator's conduction edge over the channel's valence edge is within 0.1 eV of one group's measured value, and the barrier for holes is 1.08 eV above what follows from that group's gap of the insulator. Nitrogen moves the valence edge, and this design may miss by another amount.", "this_stack": {"electron_barrier_ev": 1.792, "hole_barrier_ev": 1.645, "r2scan_gap_at_one_k_point_ev": 0.798}, "mean_of_all_stacks": {"electron_barrier_ev": 1.819, "hole_barrier_ev": 1.62, "percent_with_a_gap": 100.0}, "partly_crystallised": false, "strongest_bragg_peak_of_the_cations": 0.201, "mean_atom_of_the_channel_faces": {"bonds_to_insulator_anions": 2.438, "bonds_to_insulator_cations": 0.5, "bonds_along_the_face": 0.0, "share_with_under_four_bonds": 0.0}, "largest_force_left_ev_angstrom": 0.515, "quench_ps": 14.1, "structure_from_learned_potential": {"lattice_angstrom": [[11.81, 0.0, 0.0], [0.0, 11.81, 0.0], [0.0, 0.0, 32.567]], "sites_fractional": [["In", 0.9886, 0.9764, 0.4497], ["In", 0.2186, 0.2201, 0.4539], ["In", 0.9964, 0.5031, 0.4482], ["In", 0.2247, 0.7454, 0.4461], ["In", 0.4991, 0.9936, 0.4547], ["In", 0.7343, 0.2551, 0.4547], ["In", 0.5352, 0.5364, 0.4534], ["In", 0.7618, 0.77, 0.4442], ["P", 0.1219, 0.368, 0.4089], ["P", 0.3717, 0.1243, 0.4112], ["P", 0.1158, 0.8741, 0.3991], ["P", 0.3738, 0.6229, 0.4118], ["P", 0.6201, 0.3817, 0.4089], ["P", 0.8724, 0.1287, 0.4122], ["P", 0.6204, 0.8821, 0.4044], ["P", 0.8734, 0.6255, 0.404], ["In", 0.9959, 0.2461, 0.3627], ["In", 0.2526, 0.0027, 0.3616], ["In", 0.9946, 0.7447, 0.3582], ["In", 0.2505, 0.496, 0.3637], ["In", 0.4957, 0.2492, 0.3638], ["In", 0.7521, 0.006, 0.3625], ["In", 0.4971, 0.7484, 0.3626], ["In", 0.7481, 0.498, 0.3613], ["P", 0.125, 0.125, 0.3173], ["P", 0.375, 0.375, 0.3173], ["P", 0.125, 0.625, 0.3173], ["P", 0.375, 0.875, 0.3173], ["P", 0.625, 0.125, 0.3173], ["P", 0.875, 0.375, 0.3173], ["P", 0.625, 0.625, 0.3173], ["P", 0.875, 0.875, 0.3173], ["In", 0.0, 0.0, 0.272], ["In", 0.25, 0.25, 0.272], ["In", 0.0, 0.5, 0.272], ["In", 0.25, 0.75, 0.272], ["In", 0.5, 0.0, 0.272], ["In", 0.75, 0.25, 0.272], ["In", 0.5, 0.5, 0.272], ["In", 0.75, 0.75, 0.272], ["P", 0.125, 0.375, 0.2266], ["P", 0.375, 0.125, 0.2266], ["P", 0.125, 0.875, 0.2266], ["P", 0.375, 0.625, 0.2266], ["P", 0.625, 0.375, 0.2266], ["P", 0.875, 0.125, 0.2266], ["P", 0.625, 0.875, 0.2266], ["P", 0.875, 0.625, 0.2266], ["In", 0.0, 0.25, 0.1813], ["In", 0.25, 0.0, 0.1813], ["In", 0.0, 0.75, 0.1813], ["In", 0.25, 0.5, 0.1813], ["In", 0.5, 0.25, 0.1813], ["In", 0.75, 0.0, 0.1813], ["In", 0.5, 0.75, 0.1813], ["In", 0.75, 0.5, 0.1813], ["P", 0.125, 0.125, 0.136], ["P", 0.375, 0.375, 0.136], ["P", 0.125, 0.625, 0.136], ["P", 0.375, 0.875, 0.136], ["P", 0.625, 0.125, 0.136], ["P", 0.875, 0.375, 0.136], ["P", 0.625, 0.625, 0.136], ["P", 0.875, 0.875, 0.136], ["In", 0.0063, 0.9962, 0.0889], ["In", 0.2453, 0.2553, 0.0876], ["In", 0.0098, 0.4963, 0.0882], ["In", 0.238, 0.7601, 0.0873], ["In", 0.4961, 0.9997, 0.0914], ["In", 0.7559, 0.2458, 0.0916], ["In", 0.4984, 0.5025, 0.0904], ["In", 0.7501, 0.7473, 0.0912], ["P", 0.138, 0.3881, 0.0357], ["P", 0.3761, 0.1265, 0.0471], ["P", 0.1291, 0.8873, 0.0382], ["P", 0.3761, 0.631, 0.0424], ["P", 0.6262, 0.3721, 0.0478], ["P", 0.8876, 0.1347, 0.0449], ["P", 0.6138, 0.8653, 0.0478], ["P", 0.8805, 0.6268, 0.0447], ["In", 0.018, 0.255, 0.9881], ["In", 0.2951, 0.0573, 0.9795], ["In", 0.9766, 0.7793, 0.9997], ["In", 0.305, 0.4947, 0.9881], ["In", 0.5121, 0.2412, 0.0011], ["In", 0.7565, 0.9895, 0.0137], ["In", 0.5075, 0.7331, 0.9948], ["In", 0.7765, 0.4739, 0.0082], ["O", 0.8065, 0.4449, 0.6652], ["Ta", 0.4879, 0.8658, 0.6576], ["N", 0.0049, 0.5954, 0.6195], ["O", 0.1592, 0.7092, 0.5624], ["Al", 0.1823, 0.1659, 0.7544], ["Al", 0.7955, 0.2526, 0.9416], ["O", 0.4874, 0.8556, 0.9467], ["O", 0.4527, 0.6861, 0.6842], ["Al", 0.1713, 0.229, 0.9149], ["O", 0.627, 0.1151, 0.4724], ["O", 0.2352, 0.0795, 0.6525], ["O", 0.0521, 0.3457, 0.8424], ["O", 0.8594, 0.8893, 0.6722], ["O", 0.6591, 0.2206, 0.9566], ["Ta", 0.8583, 0.8818, 0.5431], ["O", 0.323, 0.7666, 0.8836], ["N", 0.2558, 0.9576, 0.9315], ["Ta", 0.7855, 0.7379, 0.6692], ["N", 0.3765, 0.5398, 0.9245], ["O", 0.7411, 0.0862, 0.6803], ["O", 0.9017, 0.6842, 0.85], ["O", 0.7884, 0.5492, 0.5359], ["Ta", 0.9571, 0.4535, 0.6446], ["Al", 0.9568, 0.357, 0.8841], ["Ta", 0.4685, 0.9878, 0.5565], ["O", 0.1306, 0.1293, 0.8745], ["Ta", 0.0754, 0.9076, 0.7853], ["O", 0.1466, 0.4617, 0.5698], ["Al", 0.5551, 0.6112, 0.7173], ["O", 0.5143, 0.5026, 0.63], ["O", 0.6752, 0.9891, 0.9495], ["Al", 0.6089, 0.1477, 0.6873], ["O", 0.5998, 0.2152, 0.7351], ["O", 0.1645, 0.1719, 0.9655], ["O", 0.9375, 0.4986, 0.8972], ["O", 0.6937, 0.5464, 0.8818], ["Ta", 0.5328, 0.2559, 0.785], ["O", 0.9741, 0.2929, 0.5396], ["O", 0.4817, 0.1182, 0.8052], ["O", 0.6096, 0.8714, 0.8786], ["N", 0.9885, 0.0706, 0.6525], ["O", 0.4042, 0.2384, 0.6823], ["N", 0.6161, 0.1111, 0.8758], ["Ta", 0.1957, 0.6611, 0.7721], ["N", 0.8362, 0.8696, 0.9749], ["Ta", 0.3594, 0.0854, 0.6884], ["O", 0.9363, 0.7095, 0.5419], ["O", 0.1274, 0.8364, 0.4947], ["O", 0.2361, 0.6169, 0.6359], ["O", 0.6908, 0.2553, 0.8149], ["N", 0.0901, 0.8252, 0.6415], ["O", 0.0649, 0.722, 0.7895], ["O", 0.297, 0.2949, 0.9036], ["Al", 0.1259, 0.8466, 0.5875], ["O", 0.4834, 0.8405, 0.809], ["O", 0.4922, 0.6253, 0.8597], ["Al", 0.5913, 0.1058, 0.9315], ["O", 0.5344, 0.9171, 0.5131], ["O", 0.3988, 0.9602, 0.8645], ["O", 0.0078, 0.909, 0.5606], ["Al", 0.3206, 0.6118, 0.6805], ["O", 0.9336, 0.6896, 0.6915], ["O", 0.3543, 0.5466, 0.5644], ["O", 0.4085, 0.3247, 0.7594], ["N", 0.7007, 0.9915, 0.8103], ["O", 0.5479, 0.4564, 0.7037], ["O", 0.5612, 0.507, 0.5158], ["Ta", 0.835, 0.3837, 0.535], ["Al", 0.0082, 0.9235, 0.6767], ["O", 0.8063, 0.0204, 0.5216], ["O", 0.8837, 0.1289, 0.9472], ["Al", 0.3749, 0.8837, 0.913], ["N", 0.512, 0.0257, 0.6754], ["O", 0.0646, 0.4859, 0.6879], ["N", 0.2479, 0.8413, 0.7715], ["O", 0.7906, 0.6783, 0.6139], ["Al", 0.687, 0.1056, 0.5218], ["Al", 0.1686, 0.4126, 0.7176], ["N", 0.6145, 0.2705, 0.6486], ["N", 0.582, 0.101, 0.5655], ["N", 0.2073, 0.6863, 0.7106], ["Ta", 0.7973, 0.8698, 0.8382], ["O", 0.1872, 0.2576, 0.7963], ["Ta", 0.7724, 0.1211, 0.8385], ["Al", 0.5557, 0.5693, 0.9071], ["Ta", 0.5479, 0.0008, 0.8419], ["Ta", 0.8293, 0.0479, 0.6364], ["O", 0.3079, 0.4647, 0.6983], ["O", 0.693, 0.6339, 0.6971], ["O", 0.1765, 0.2117, 0.597], ["O", 0.5412, 0.3923, 0.8203], ["N", 0.4637, 0.8776, 0.6008], ["O", 0.5834, 0.6441, 0.5726], ["N", 0.145, 0.2546, 0.7072], ["Al", 0.5461, 0.7007, 0.8136], ["O", 0.0945, 0.0761, 0.7862], ["N", 0.0799, 0.9128, 0.7249], ["O", 0.0283, 0.9337, 0.9145], ["Ta", 0.6707, 0.3926, 0.8535], ["Al", 0.8872, 0.6061, 0.5779], ["O", 0.4932, 0.3289, 0.5698], ["O", 0.3021, 0.0846, 0.741], ["N", 0.9242, 0.8916, 0.8052], ["Ta", 0.6659, 0.8262, 0.9304], ["Ta", 0.4976, 0.4926, 0.5716], ["O", 0.2802, 0.4622, 0.8443], ["O", 0.7973, 0.9305, 0.5959], ["O", 0.4157, 0.3643, 0.9739], ["Al", 0.4072, 0.3789, 0.9195], ["O", 0.871, 0.4025, 0.4785], ["O", 0.6814, 0.4156, 0.593], ["Ta", 0.6318, 0.2507, 0.5869], ["N", 0.7242, 0.2647, 0.5279], ["Al", 0.7747, 0.6087, 0.8416], ["O", 0.8061, 0.3019, 0.8879], ["Al", 0.6665, 0.6335, 0.5258], ["Ta", 0.1086, 0.1837, 0.6535], ["Ta", 0.0008, 0.6385, 0.8935], ["O", 0.6473, 0.6652, 0.4732], ["O", 0.1322, 0.0694, 0.4792], ["O", 0.5361, 0.6333, 0.7674], ["O", 0.8854, 0.854, 0.4798], ["O", 0.1488, 0.6185, 0.8776], ["Ta", 0.6457, 0.4255, 0.6536], ["O", 0.5507, 0.4082, 0.9009], ["Ta", 0.3232, 0.8352, 0.8245], ["Al", 0.1544, 0.984, 0.8912], ["O", 0.9186, 0.1721, 0.8246], ["Al", 0.0695, 0.1861, 0.8274], ["O", 0.3352, 0.8991, 0.6856], ["O", 0.1725, 0.9114, 0.8421], ["O", 0.3562, 0.0644, 0.5219], ["Al", 0.6567, 0.7602, 0.5955], ["N", 0.6181, 0.6716, 0.9471], ["O", 0.8968, 0.4493, 0.586], ["O", 0.103, 0.6203, 0.4779], ["Al", 0.0696, 0.7134, 0.5185], ["O", 0.0077, 0.6925, 0.9456], ["O", 0.8581, 0.3542, 0.9737], ["N", 0.3128, 0.6709, 0.8132], ["O", 0.2111, 0.2915, 0.5109], ["N", 0.644, 0.8143, 0.6495], ["Al", 0.4213, 0.3687, 0.7088], ["O", 0.0401, 0.3015, 0.9232], ["O", 0.0217, 0.3133, 0.6317], ["O", 0.7216, 0.7789, 0.5447], ["Al", 0.2197, 0.5853, 0.5841], ["Ta", 0.3176, 0.5977, 0.8718], ["O", 0.7698, 0.4731, 0.8187], ["O", 0.3296, 0.8908, 0.4703], ["Ta", 0.2314, 0.9649, 0.5078], ["O", 0.6983, 0.7263, 0.8219], ["O", 0.8057, 0.8117, 0.8998], ["Al", 0.223, 0.8501, 0.7162], ["N", 0.8318, 0.0075, 0.875], ["Ta", 0.8851, 0.9738, 0.9291], ["O", 0.2354, 0.9255, 0.5639], ["O", 0.4614, 0.1202, 0.9558], ["Ta", 0.1246, 0.3121, 0.5572], ["Al", 0.1765, 0.3953, 0.8155], ["O", 0.1668, 0.4838, 0.7682], ["Ta", 0.0782, 0.6772, 0.6649], ["O", 0.7816, 0.1704, 0.6039]]}, "structure_after_r2scan": {"lattice_angstrom": [[11.81, 0.0, 0.0], [0.0, 11.81, 0.0], [0.0, 0.0, 32.567]], "sites_fractional": [["In", 0.9948, 0.977, 0.4542], ["In", 0.2209, 0.2184, 0.4581], ["In", 0.0056, 0.5058, 0.4488], ["In", 0.2293, 0.7497, 0.4499], ["In", 0.5091, 0.997, 0.4564], ["In", 0.7395, 0.2561, 0.4558], ["In", 0.5373, 0.5365, 0.4572], ["In", 0.7636, 0.7679, 0.4469], ["P", 0.1282, 0.3663, 0.4104], ["P", 0.3743, 0.1239, 0.4141], ["P", 0.1187, 0.8752, 0.4022], ["P", 0.3764, 0.6247, 0.414], ["P", 0.6223, 0.3835, 0.4107], ["P", 0.8783, 0.1283, 0.4141], ["P", 0.6248, 0.8814, 0.4057], ["P", 0.8777, 0.6272, 0.4055], ["In", 0.9986, 0.2478, 0.3634], ["In", 0.254, 0.0039, 0.3628], ["In", 0.998, 0.7481, 0.3592], ["In", 0.2532, 0.4982, 0.3645], ["In", 0.497, 0.2503, 0.3648], ["In", 0.7552, 0.0075, 0.3633], ["In", 0.4983, 0.7489, 0.3633], ["In", 0.75, 0.4998, 0.3622], ["P", 0.125, 0.125, 0.3173], ["P", 0.375, 0.375, 0.3173], ["P", 0.125, 0.625, 0.3173], ["P", 0.375, 0.875, 0.3173], ["P", 0.625, 0.125, 0.3173], ["P", 0.875, 0.375, 0.3173], ["P", 0.625, 0.625, 0.3173], ["P", 0.875, 0.875, 0.3173], ["In", 0.0, 0.0, 0.272], ["In", 0.25, 0.25, 0.272], ["In", 0.0, 0.5, 0.272], ["In", 0.25, 0.75, 0.272], ["In", 0.5, 0.0, 0.272], ["In", 0.75, 0.25, 0.272], ["In", 0.5, 0.5, 0.272], ["In", 0.75, 0.75, 0.272], ["P", 0.125, 0.375, 0.2266], ["P", 0.375, 0.125, 0.2266], ["P", 0.125, 0.875, 0.2266], ["P", 0.375, 0.625, 0.2266], ["P", 0.625, 0.375, 0.2266], ["P", 0.875, 0.125, 0.2266], ["P", 0.625, 0.875, 0.2266], ["P", 0.875, 0.625, 0.2266], ["In", 0.0, 0.25, 0.1813], ["In", 0.25, 0.0, 0.1813], ["In", 0.0, 0.75, 0.1813], ["In", 0.25, 0.5, 0.1813], ["In", 0.5, 0.25, 0.1813], ["In", 0.75, 0.0, 0.1813], ["In", 0.5, 0.75, 0.1813], ["In", 0.75, 0.5, 0.1813], ["P", 0.125, 0.125, 0.136], ["P", 0.375, 0.375, 0.136], ["P", 0.125, 0.625, 0.136], ["P", 0.375, 0.875, 0.136], ["P", 0.625, 0.125, 0.136], ["P", 0.875, 0.375, 0.136], ["P", 0.625, 0.625, 0.136], ["P", 0.875, 0.875, 0.136], ["In", 0.0049, 0.9976, 0.0886], ["In", 0.2448, 0.256, 0.0879], ["In", 0.0048, 0.4984, 0.0875], ["In", 0.2386, 0.7605, 0.0876], ["In", 0.4973, 0.9986, 0.092], ["In", 0.7531, 0.2524, 0.0896], ["In", 0.5013, 0.4982, 0.0899], ["In", 0.7515, 0.7465, 0.092], ["P", 0.1378, 0.3903, 0.0372], ["P", 0.3775, 0.1266, 0.0491], ["P", 0.132, 0.8902, 0.0387], ["P", 0.3761, 0.6278, 0.0443], ["P", 0.6334, 0.3838, 0.0443], ["P", 0.8849, 0.1352, 0.0449], ["P", 0.615, 0.8626, 0.0492], ["P", 0.8727, 0.6252, 0.0451], ["In", 0.0162, 0.2631, 0.9898], ["In", 0.2983, 0.0599, 0.9813], ["In", 0.9785, 0.7746, 0.0037], ["In", 0.3044, 0.4918, 0.9898], ["In", 0.5179, 0.2386, 0.004], ["In", 0.7537, 0.9886, 0.0135], ["In", 0.5206, 0.7174, 0.9983], ["In", 0.7535, 0.5106, 0.994], ["O", 0.8217, 0.4317, 0.6686], ["Ta", 0.4985, 0.8632, 0.6621], ["N", 0.0032, 0.5955, 0.6245], ["O", 0.1587, 0.7027, 0.5671], ["Al", 0.1835, 0.1579, 0.7574], ["Al", 0.7954, 0.2539, 0.9457], ["O", 0.5, 0.8164, 0.9459], ["O", 0.4545, 0.6732, 0.6896], ["Al", 0.1742, 0.2287, 0.9181], ["O", 0.6371, 0.1164, 0.475], ["O", 0.2372, 0.0684, 0.656], ["O", 0.0422, 0.3342, 0.8439], ["O", 0.8672, 0.8787, 0.6712], ["O", 0.6662, 0.2007, 0.9608], ["Ta", 0.8553, 0.8772, 0.545], ["O", 0.3191, 0.7574, 0.8875], ["N", 0.2702, 0.9509, 0.9351], ["Ta", 0.7903, 0.7258, 0.6719], ["N", 0.3807, 0.5312, 0.9269], ["O", 0.7465, 0.0742, 0.6819], ["O", 0.9028, 0.6717, 0.8445], ["O", 0.7908, 0.5472, 0.5395], ["Ta", 0.9664, 0.4448, 0.6452], ["Al", 0.957, 0.3586, 0.8875], ["Ta", 0.4887, 0.9866, 0.5591], ["O", 0.1372, 0.1243, 0.8791], ["Ta", 0.0854, 0.9002, 0.7896], ["O", 0.157, 0.4524, 0.5772], ["Al", 0.5592, 0.5983, 0.7201], ["O", 0.5242, 0.5003, 0.6351], ["O", 0.66, 0.9675, 0.955], ["Al", 0.6167, 0.1431, 0.6894], ["O", 0.6148, 0.2026, 0.7389], ["O", 0.1612, 0.1686, 0.9682], ["O", 0.9319, 0.502, 0.897], ["O", 0.6934, 0.5337, 0.8815], ["Ta", 0.5432, 0.2357, 0.7881], ["O", 0.9818, 0.2906, 0.5407], ["O", 0.4934, 0.094, 0.8067], ["O", 0.6332, 0.8452, 0.8819], ["N", 0.9901, 0.0622, 0.6556], ["O", 0.4085, 0.2306, 0.6855], ["N", 0.6234, 0.0842, 0.8796], ["Ta", 0.1996, 0.6476, 0.776], ["N", 0.8472, 0.8746, 0.974], ["Ta", 0.3612, 0.0789, 0.692], ["O", 0.9402, 0.7059, 0.5443], ["O", 0.1244, 0.8376, 0.4999], ["O", 0.2372, 0.609, 0.6412], ["O", 0.6961, 0.2284, 0.8222], ["N", 0.0969, 0.8174, 0.648], ["O", 0.0727, 0.7142, 0.7931], ["O", 0.3034, 0.2866, 0.9071], ["Al", 0.1188, 0.8381, 0.5933], ["O", 0.4925, 0.8234, 0.8123], ["O", 0.4912, 0.6153, 0.8639], ["Al", 0.5922, 0.0902, 0.9349], ["O", 0.5502, 0.9222, 0.5138], ["O", 0.4149, 0.939, 0.8697], ["O", 0.9935, 0.9036, 0.5719], ["Al", 0.3231, 0.6017, 0.685], ["O", 0.9363, 0.687, 0.6989], ["O", 0.3609, 0.5513, 0.5705], ["O", 0.4173, 0.3047, 0.7635], ["N", 0.7134, 0.9651, 0.816], ["O", 0.5514, 0.443, 0.7085], ["O", 0.564, 0.5098, 0.5199], ["Ta", 0.8456, 0.3849, 0.5353], ["Al", 0.0125, 0.9174, 0.6811], ["O", 0.8144, 0.023, 0.5273], ["O", 0.8947, 0.1374, 0.9486], ["Al", 0.3833, 0.8659, 0.9176], ["N", 0.5163, 0.023, 0.6787], ["O", 0.0702, 0.4768, 0.6895], ["N", 0.2567, 0.8303, 0.7752], ["O", 0.7914, 0.6825, 0.616], ["Al", 0.6968, 0.1115, 0.5247], ["Al", 0.1706, 0.4017, 0.7197], ["N", 0.6238, 0.2693, 0.653], ["N", 0.5902, 0.107, 0.5677], ["N", 0.2113, 0.6779, 0.7153], ["Ta", 0.8132, 0.8353, 0.8439], ["O", 0.1855, 0.2503, 0.7995], ["Ta", 0.777, 0.0921, 0.8448], ["Al", 0.5582, 0.5565, 0.9092], ["Ta", 0.5565, 0.9781, 0.8429], ["Ta", 0.8296, 0.0335, 0.6377], ["O", 0.3114, 0.4542, 0.7035], ["O", 0.6969, 0.6081, 0.6965], ["O", 0.1786, 0.1916, 0.5974], ["O", 0.5479, 0.3703, 0.8239], ["N", 0.507, 0.8714, 0.6026], ["O", 0.5915, 0.6481, 0.5779], ["N", 0.1461, 0.2444, 0.7094], ["Al", 0.5496, 0.6812, 0.8173], ["O", 0.0972, 0.0681, 0.7899], ["N", 0.0874, 0.9053, 0.7292], ["O", 0.0451, 0.9236, 0.9161], ["Ta", 0.677, 0.3758, 0.8572], ["Al", 0.889, 0.6049, 0.5812], ["O", 0.5037, 0.3334, 0.5753], ["O", 0.3048, 0.0775, 0.7448], ["N", 0.9389, 0.8842, 0.8144], ["Ta", 0.69, 0.8122, 0.933], ["Ta", 0.5054, 0.4992, 0.577], ["O", 0.2547, 0.4595, 0.8501], ["O", 0.7681, 0.914, 0.5982], ["O", 0.4142, 0.3588, 0.9782], ["Al", 0.4119, 0.3704, 0.9236], ["O", 0.8802, 0.4074, 0.4792], ["O", 0.6929, 0.4157, 0.5992], ["Ta", 0.6409, 0.2555, 0.5922], ["N", 0.7335, 0.2689, 0.5299], ["Al", 0.7798, 0.5886, 0.841], ["O", 0.809, 0.2997, 0.8926], ["Al", 0.6687, 0.6327, 0.5296], ["Ta", 0.1113, 0.1723, 0.655], ["Ta", 0.986, 0.6466, 0.8979], ["O", 0.6513, 0.6624, 0.4761], ["O", 0.1366, 0.0679, 0.4849], ["O", 0.5393, 0.6148, 0.7707], ["O", 0.8856, 0.8557, 0.483], ["O", 0.1389, 0.6276, 0.8849], ["Ta", 0.6569, 0.4269, 0.6596], ["O", 0.5571, 0.3949, 0.9056], ["Ta", 0.3313, 0.8228, 0.8278], ["Al", 0.1706, 0.9787, 0.894], ["O", 0.9243, 0.1441, 0.8352], ["Al", 0.0713, 0.1752, 0.8318], ["O", 0.3434, 0.8916, 0.689], ["O", 0.187, 0.9087, 0.8448], ["O", 0.3613, 0.0555, 0.531], ["Al", 0.6581, 0.7851, 0.5982], ["N", 0.6431, 0.6426, 0.9551], ["O", 0.9089, 0.4485, 0.5867], ["O", 0.1102, 0.6203, 0.4806], ["Al", 0.0743, 0.7092, 0.5219], ["O", 0.0031, 0.6729, 0.953], ["O", 0.8492, 0.3636, 0.9757], ["N", 0.3145, 0.6591, 0.8183], ["O", 0.2167, 0.2886, 0.5152], ["N", 0.6494, 0.809, 0.6629], ["Al", 0.4257, 0.3576, 0.7137], ["O", 0.0486, 0.3121, 0.926], ["O", 0.0336, 0.3045, 0.6307], ["O", 0.7239, 0.7756, 0.5443], ["Al", 0.2238, 0.581, 0.5891], ["Ta", 0.3047, 0.592, 0.8767], ["O", 0.7769, 0.4502, 0.8212], ["O", 0.332, 0.8859, 0.4775], ["Ta", 0.2345, 0.9626, 0.5146], ["O", 0.7012, 0.7065, 0.8229], ["O", 0.8264, 0.757, 0.9038], ["Al", 0.2306, 0.8405, 0.7197], ["N", 0.8263, 0.971, 0.885], ["Ta", 0.9095, 0.9817, 0.933], ["O", 0.2245, 0.9197, 0.5697], ["O", 0.4637, 0.1182, 0.9586], ["Ta", 0.1297, 0.3046, 0.5618], ["Al", 0.1651, 0.3873, 0.8175], ["O", 0.1634, 0.4733, 0.7704], ["Ta", 0.0787, 0.6708, 0.6708], ["O", 0.7864, 0.1595, 0.6063]]}, "definitions": "The barrier for holes is the channel's valence edge less the insulator's, and that for electrons is the insulator's conduction edge less the channel's. By our own rule, the glass's valence edge passes over one filled level for every 20 anions, which in oxides usually puts it 0.2 to 0.7 eV under the highest, and with nitrogen can put it further. Its conduction edge passes over up to as many empty levels that are spread over fewer than ten atoms.", "run_times": ["r²SCAN and HSE06 on the channel's crystal in our DFT code (8 atoms): 28 s on 16 vCPUs (AMD EPYC).", "melt, quench and vibrations of the glass with PET-MAD, 6 runs (107 atoms): 2,196 to 2,547 s each on 4 vCPUs (AMD EPYC).", "r²SCAN relaxation of the glass in our DFT code, 6 runs (107 atoms): 166 to 390 s each on 16 vCPUs (AMD EPYC, Intel Xeon).", "levels of the glass in our DFT code, once with HSE06 and twice with dielectric-dependent PBE0, 6 runs (107 atoms): 155 to 775 s each on 16 vCPUs (AMD EPYC, Intel Xeon).", "melt and quench of the insulator on the channel with PET-MAD, 10 runs (251 atoms): 882 to 6,106 s each on 16 vCPUs (AMD EPYC, Intel Xeon).", "r²SCAN relaxation of the stack in our DFT code, 10 runs (251 atoms): 221 to 434 s each on 16 vCPUs (AMD EPYC)."]}